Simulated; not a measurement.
{"material": "VPt₃ on diamond(110)", "family": "contacts to diamond", "design": {"semiconductor": "diamond", "face": "(110)", "contact": "VPt3", "termination": null}, "name": "VPt₃ on diamond(110)", "semiconductor": "diamond", "semiconductor_face": "(110)", "contact": "VPt3", "contact_structure": "relaxed from COD 2311011", "contact_space_group": "I4/mmm", "spin": "none, so any magnetic order is left out", "terminating_element": null, "segregated_element": null, "method": "Periodic cells of alternating semiconductor and contact, each with two interfaces and its own orientation of the contact, which takes the strain. The learned potential PET-MAD chose each cell's endings and arrangement. Our DFT code then relaxed all but the semiconductor's middle in r²SCAN (PAW, 480 eV). A barrier joins r²SCAN's Fermi level to the bulk's HSE06 band edges through the electrostatic potential in that middle, with spin–orbit coupling in the valence edge. It and the interface energy are means of the cell's two interfaces. The interface energy is against the bulk semiconductor and the strained contact, whose strain energy is the learned potential's, at the chemical potentials given, which are in the middle of any range that is left free, and against the pure element for any added atoms. That with no reservoir has each cell at the potentials that favour it least, of those that the two crystals allow. A relaxation has settled once its forces are under 0.12 eV/Å and the next step promises under 0.03 eV, or once they are under 0.35 eV/Å and two steps have gained under 0.03 eV.", "check_against_measurements": {"summary": "This method failed its comparison with measurements on such contacts. Against published hole barriers of 38 contacts on bare or terminated diamond, it was 0.62 eV off (root mean square), and 0.31 eV too high on average. The difference between two contacts or terminations was 0.66 eV off, which ties with the 0.67 eV of predicting none. Compounds and interface energies are unchecked. That comparison came before terminated faces were made to keep their order, and a rerun of most of those cases was no better. The calculated gap is 5.30 eV, against a measured 5.47 (as quoted by Baumann and Nemanich, Journal of Applied Physics 83, 2072, 1998). So these values are this method's, and aren't known to be a real contact's.", "properties": {}}, "notes": ["every interface is clean and at 0 K; the search lets the outer 3 to 4 Å of each crystal mix, which for a reactive metal can take up most or all of the contact, as that may be only 11 Å thick", "the search is short and can miss the lowest arrangement, and the barriers have no image lowering or band bending", "the k-mesh is shifted to leave out the zone's centre, so states at a band's very edge aren't sampled; a negative barrier means that the Fermi level lies in the band, and its size is rough", "VASP supplied the band edges' small steps from the k-mesh to the true extrema, and the spin–orbit shift"], "electron_barrier_eV": 4.14, "hole_barrier_eV": 1.16, "hse06_band_gap_eV": 5.3, "interface_energy_J_per_m2": 4.18, "interface_energy_with_no_reservoir_J_per_m2": 4.45, "values_are": "means over the cells", "cells_without_a_result": 0, "barrier_standard_error_eV": 0.07, "barrier_standard_error_is": "from the 0.14 eV by which such a contact's cells usually scatter", "chemical_potentials_against_the_elements_eV": {"C": 0.0, "V": -0.98, "Pt": -0.33}, "cells": [{"contact_face": "(112)", "contact_strains_percent": [5.5, -2.3], "area_angstrom2": 53.8, "formula": "C156Pt35V12", "electron_barrier_eV": 3.99, "hole_barrier_eV": 1.3, "interface_energy_J_per_m2": 4.06, "rough_electron_barriers_at_the_semiconductors_upper_and_lower_faces_from_the_field_in_its_middle_eV": [4.1, 3.89], "k_mesh": [6, 4, 1], "largest_force_eV_per_angstrom": 0.333, "relaxation_settled": true, "thickest_mixed_layer_angstrom": 0.0, "contact_atoms": 47, "contact_atoms_over_3.6_angstrom_from_the_semiconductors": 32, "structure_from_the_learned_potential": {"lattice_angstrom": [[5.035, 0.0, 0.0], [0.0, 10.682, 0.0], [2.388, -4.087, 29.911]], "species": ["V", "V", "Pt", "Pt", "Pt", "Pt", "Pt", "Pt", "Pt", "Pt", "Pt", "Pt", "V", "Pt", "Pt", "V", "C", "C", "C", "C", "C", "C", "C", "C", "C", "C", "C", "C", "C", "C", "C", "C", "C", "C", "C", "C", "C", "C", "C", "C", "C", "C", "C", "C", "C", "C", "C", "C", "C", "C", "C", "C", "C", "C", "C", "C", "C", "C", "C", "C", "C", "C", "C", "C", "C", "C", "C", "C", "C", "C", "C", "C", "C", "C", "C", "C", "C", "C", "C", "C", "C", "C", "C", "C", "C", "C", "C", "C", "C", "C", "C", "C", "C", "C", "C", "C", "C", "C", "C", "C", "C", "C", "C", "C", "C", "C", "C", "C", "C", "C", "C", "C", "C", "C", "C", "C", "C", "C", "C", "C", "C", "C", "C", "C", "C", "C", "C", "C", "C", "C", "C", "C", "C", "C", "C", "C", "C", "C", "C", "C", "C", "C", "C", "C", "C", "C", "C", "C", "C", "C", "C", "C", "C", "C", "C", "C", "C", "C", "C", "C", "C", "C", "C", "C", "C", "C", "C", "C", "C", "C", "C", "C", "V", "Pt", "V", "Pt", "Pt", "Pt", "Pt", "Pt", "Pt", "Pt", "Pt", "Pt", "V", "Pt", "V", "V", "V", "Pt", "Pt", "Pt", "Pt", "Pt", "Pt", "V", "V", "Pt", "Pt", "Pt", "Pt", "Pt", "Pt"], "cartesian_positions_angstrom": [[0.438, 7.255, -11.108], [0.364, 1.913, -11.111], [0.382, 4.588, -11.14], [2.948, 0.553, -11.134], [2.944, 5.876, -11.069], [0.312, 9.951, -11.041], [2.742, 8.576, -11.063], [2.912, 3.215, -10.923], [4.748, 6.02, -8.992], [1.757, 1.587, -8.944], [4.336, 8.629, -8.93], [4.824, 3.338, -8.87], [1.892, 9.769, -8.776], [2.153, 7.122, -8.76], [4.243, 0.594, -8.629], [2.406, 4.44, -8.451], [5.01, 6.053, -6.913], [2.538, 2.727, -6.89], [0.008, 2.67, -6.887], [3.801, 1.84, -6.881], [1.293, 1.903, -6.887], [2.471, 6.135, -6.885], [0.012, 9.814, -6.887], [3.801, 8.972, -6.89], [1.288, 8.998, -6.875], [3.714, 5.289, -6.87], [2.529, 9.769, -6.852], [1.26, 5.271, -6.842], [0.004, 7.105, -5.737], [1.258, 7.988, -5.72], [3.791, 7.978, -5.723], [2.514, 7.127, -5.702], [1.277, 0.908, -5.692], [2.53, 0.041, -5.67], [0.014, 0.057, -5.673], [3.786, 0.905, -5.66], [5.028, 3.573, -5.642], [3.76, 4.425, -5.625], [1.257, 4.417, -5.614], [2.521, 3.566, -5.608], [1.26, 8.9, -4.422], [0.009, 9.796, -4.418], [3.787, 8.897, -4.427], [2.527, 9.791, -4.415], [5.035, 6.229, -4.418], [2.513, 6.238, -4.405], [3.775, 5.351, -4.395], [1.267, 1.786, -4.4], [5.036, 2.663, -4.394], [3.777, 1.786, -4.389], [1.256, 5.343, -4.39], [2.521, 2.664, -4.384], [0.0, 7.121, -3.147], [3.777, 4.451, -3.147], [0.0, 0.0, -3.147], [3.777, 8.011, -3.147], [0.0, 3.561, -3.147], [3.777, 0.89, -3.147], [2.518, 7.121, -3.147], [1.259, 4.451, -3.147], [2.518, 0.0, -3.147], [1.259, 8.011, -3.147], [2.518, 3.561, -3.147], [1.259, 0.89, -3.147], [1.259, 8.902, -1.888], [0.0, 6.231, -1.888], [1.259, 1.78, -1.888], [0.0, 9.792, -1.888], [1.259, 5.341, -1.888], [0.0, 2.67, -1.888], [3.777, 8.902, -1.888], [2.518, 6.231, -1.888], [3.777, 1.78, -1.888], [2.518, 9.792, -1.888], [3.777, 5.341, -1.888], [2.518, 2.67, -1.888], [2.518, 0.0, -0.629], [1.259, 8.011, -0.629], [2.518, 3.561, -0.629], [1.259, 0.89, -0.629], [2.518, 7.121, -0.629], [1.259, 4.451, -0.629], [0.0, 0.0, -0.629], [3.777, 8.011, -0.629], [0.0, 3.561, -0.629], [3.777, 0.89, -0.629], [0.0, 7.121, -0.629], [3.777, 4.451, -0.629], [3.777, 1.78, 0.629], [2.518, 9.792, 0.629], [3.777, 5.341, 0.629], [2.518, 2.67, 0.629], [3.777, 8.902, 0.629], [2.518, 6.231, 0.629], [1.259, 1.78, 0.629], [0.0, 9.792, 0.629], [1.259, 5.341, 0.629], [0.0, 2.67, 0.629], [1.259, 8.902, 0.629], [0.0, 6.231, 0.629], [0.0, 3.561, 1.888], [3.777, 0.89, 1.888], [0.0, 7.121, 1.888], [3.777, 4.451, 1.888], [0.0, 0.0, 1.888], [3.777, 8.011, 1.888], [2.518, 3.561, 1.888], [1.259, 0.89, 1.888], [2.518, 7.121, 1.888], [1.259, 4.451, 1.888], [2.518, 0.0, 1.888], [1.259, 8.011, 1.888], [1.259, 5.341, 3.147], [0.0, 2.67, 3.147], [1.259, 8.902, 3.147], [0.0, 6.231, 3.147], [1.259, 1.78, 3.147], [0.0, 9.792, 3.147], [3.777, 5.341, 3.147], [2.518, 2.67, 3.147], [3.777, 8.902, 3.147], [2.518, 6.231, 3.147], [3.777, 1.78, 3.147], [2.518, 9.792, 3.147], [2.51, 3.557, 4.403], [5.026, 3.564, 4.401], [3.775, 8.013, 4.406], [3.766, 4.456, 4.406], [0.003, -0.003, 4.409], [1.252, 4.449, 4.401], [2.529, -0.008, 4.412], [-0.001, 7.13, 4.405], [1.261, 8.011, 4.41], [1.268, 0.879, 4.403], [2.519, 7.124, 4.409], [3.782, 0.893, 4.419], [2.503, 2.664, 5.656], [5.043, 2.668, 5.651], [3.779, 8.899, 5.661], [3.783, 5.344, 5.665], [-0.005, 9.795, 5.674], [2.519, 6.218, 5.658], [1.254, 1.766, 5.663], [1.26, 5.348, 5.661], [5.042, 6.227, 5.658], [2.517, 9.781, 5.672], [3.776, 1.794, 5.68], [1.25, 8.896, 5.683], [2.512, 3.586, 6.897], [0.008, 3.587, 6.9], [3.774, 4.427, 6.91], [3.777, 7.975, 6.909], [1.262, 4.464, 6.916], [5.022, 0.026, 6.948], [2.528, 0.013, 6.941], [2.522, 7.111, 6.937], [1.262, 0.869, 6.94], [-0.003, 7.113, 6.941], [1.263, 7.978, 6.96], [3.771, 0.903, 6.963], [3.777, 8.914, 8.085], [2.486, 2.691, 8.109], [2.538, 9.75, 8.134], [0.031, 2.689, 8.126], [5.014, 9.747, 8.132], [1.264, 1.826, 8.144], [1.258, 8.959, 8.148], [3.764, 5.323, 8.145], [3.774, 1.908, 8.159], [2.531, 6.164, 8.161], [5.002, 6.157, 8.166], [1.249, 5.328, 8.275], [1.263, 3.437, 9.738], [3.784, 7.195, 9.781], [3.81, 9.842, 9.909], [1.322, 0.66, 9.996], [3.718, 4.495, 10.068], [1.268, 8.439, 10.112], [3.837, 1.701, 10.222], [0.639, 4.578, 11.978], [3.02, 8.571, 12.134], [0.356, 9.916, 12.211], [0.345, 7.174, 12.207], [0.467, 1.925, 12.309], [2.92, 5.892, 12.147], [3.044, 3.215, 12.304], [2.864, 0.54, 12.331], [4.568, 3.168, 14.432], [4.523, 8.497, 14.363], [4.492, 5.788, 14.315], [4.59, 0.478, 14.437], [1.961, 4.524, 14.424], [2.072, 9.842, 14.425], [2.008, 7.174, 14.387], [2.049, 1.829, 14.492], [1.191, 0.486, 16.696], [1.136, 5.839, 16.598], [1.18, 3.203, 16.685], [1.145, 8.534, 16.627], [3.745, 1.849, 16.617], [3.644, 7.171, 16.602], [3.65, 4.514, 16.598], [3.716, 9.817, 16.656]]}, "structure_relaxed_in_r2scan": {"lattice_angstrom": [[5.035, 0.0, 0.0], [0.0, 10.682, 0.0], [2.301, -4.436, 29.826]], "species": ["V", "V", "Pt", "Pt", "Pt", "Pt", "Pt", "Pt", "Pt", "Pt", "Pt", "Pt", "V", "Pt", "Pt", "V", "C", "C", "C", "C", "C", "C", "C", "C", "C", "C", "C", "C", "C", "C", "C", "C", "C", "C", "C", "C", "C", "C", "C", "C", "C", "C", "C", "C", "C", "C", "C", "C", "C", "C", "C", "C", "C", "C", "C", "C", "C", "C", "C", "C", "C", "C", "C", "C", "C", "C", "C", "C", "C", "C", "C", "C", "C", "C", "C", "C", "C", "C", "C", "C", "C", "C", "C", "C", "C", "C", "C", "C", "C", "C", "C", "C", "C", "C", "C", "C", "C", "C", "C", "C", "C", "C", "C", "C", "C", "C", "C", "C", "C", "C", "C", "C", "C", "C", "C", "C", "C", "C", "C", "C", "C", "C", "C", "C", "C", "C", "C", "C", "C", "C", "C", "C", "C", "C", "C", "C", "C", "C", "C", "C", "C", "C", "C", "C", "C", "C", "C", "C", "C", "C", "C", "C", "C", "C", "C", "C", "C", "C", "C", "C", "C", "C", "C", "C", "C", "C", "C", "C", "C", "C", "C", "C", "V", "Pt", "V", "Pt", "Pt", "Pt", "Pt", "Pt", "Pt", "Pt", "Pt", "Pt", "V", "Pt", "V", "V", "V", "Pt", "Pt", "Pt", "Pt", "Pt", "Pt", "V", "V", "Pt", "Pt", "Pt", "Pt", "Pt", "Pt"], "cartesian_positions_angstrom": [[0.442, 7.628, -10.992], [0.361, 2.277, -11.058], [0.272, 4.902, -11.085], [2.754, 0.909, -11.082], [2.778, 6.263, -10.901], [0.216, 10.318, -11.071], [2.763, 8.951, -11.021], [2.873, 3.596, -10.938], [4.675, 6.328, -8.93], [1.829, 2.157, -8.87], [4.381, 8.996, -8.866], [4.673, 3.64, -8.712], [1.99, 10.229, -8.831], [1.949, 7.63, -8.626], [4.247, 0.946, -8.75], [2.069, 4.93, -8.669], [5.01, 6.138, -6.881], [2.513, 2.622, -6.828], [-0.02, 2.683, -6.847], [3.795, 1.813, -6.861], [1.262, 1.875, -6.837], [2.473, 6.199, -6.892], [0.032, 9.708, -6.86], [3.8, 8.967, -6.844], [1.319, 8.9, -6.879], [3.738, 5.358, -6.878], [2.536, 9.776, -6.858], [1.244, 5.343, -6.838], [-0.004, 7.117, -5.699], [1.268, 7.982, -5.667], [3.781, 7.978, -5.695], [2.515, 7.12, -5.67], [1.259, 0.874, -5.687], [2.519, 0.014, -5.671], [0.014, 0.01, -5.695], [3.788, 0.871, -5.669], [5.02, 3.587, -5.644], [3.76, 4.443, -5.66], [1.252, 4.439, -5.645], [2.515, 3.587, -5.665], [1.251, 8.898, -4.41], [-0.006, 9.783, -4.413], [3.769, 8.899, -4.418], [2.511, 9.792, -4.406], [5.032, 6.229, -4.41], [2.514, 6.231, -4.401], [3.771, 5.349, -4.402], [1.257, 1.785, -4.41], [5.031, 2.671, -4.398], [3.778, 1.778, -4.405], [1.255, 5.34, -4.396], [2.518, 2.666, -4.407], [0.0, 7.121, -3.147], [3.777, 4.451, -3.147], [0.0, 0.0, -3.147], [3.777, 8.011, -3.147], [0.0, 3.561, -3.147], [3.777, 0.89, -3.147], [2.518, 7.121, -3.147], [1.259, 4.451, -3.147], [2.518, 0.0, -3.147], [1.259, 8.011, -3.147], [2.518, 3.561, -3.147], [1.259, 0.89, -3.147], [1.259, 8.902, -1.888], [0.0, 6.231, -1.888], [1.259, 1.78, -1.888], [0.0, 9.792, -1.888], [1.259, 5.341, -1.888], [0.0, 2.67, -1.888], [3.777, 8.902, -1.888], [2.518, 6.231, -1.888], [3.777, 1.78, -1.888], [2.518, 9.792, -1.888], [3.777, 5.341, -1.888], [2.518, 2.67, -1.888], [2.518, 0.0, -0.629], [1.259, 8.011, -0.629], [2.518, 3.561, -0.629], [1.259, 0.89, -0.629], [2.518, 7.121, -0.629], [1.259, 4.451, -0.629], [0.0, 0.0, -0.629], [3.777, 8.011, -0.629], [0.0, 3.561, -0.629], [3.777, 0.89, -0.629], [0.0, 7.121, -0.629], [3.777, 4.451, -0.629], [3.777, 1.78, 0.629], [2.518, 9.792, 0.629], [3.777, 5.341, 0.629], [2.518, 2.67, 0.629], [3.777, 8.902, 0.629], [2.518, 6.231, 0.629], [1.259, 1.78, 0.629], [0.0, 9.792, 0.629], [1.259, 5.341, 0.629], [0.0, 2.67, 0.629], [1.259, 8.902, 0.629], [0.0, 6.231, 0.629], [0.0, 3.561, 1.888], [3.777, 0.89, 1.888], [0.0, 7.121, 1.888], [3.777, 4.451, 1.888], [0.0, 0.0, 1.888], [3.777, 8.011, 1.888], [2.518, 3.561, 1.888], [1.259, 0.89, 1.888], [2.518, 7.121, 1.888], [1.259, 4.451, 1.888], [2.518, 0.0, 1.888], [1.259, 8.011, 1.888], [1.259, 5.341, 3.147], [0.0, 2.67, 3.147], [1.259, 8.902, 3.147], [0.0, 6.231, 3.147], [1.259, 1.78, 3.147], [0.0, 9.792, 3.147], [3.777, 5.341, 3.147], [2.518, 2.67, 3.147], [3.777, 8.902, 3.147], [2.518, 6.231, 3.147], [3.777, 1.78, 3.147], [2.518, 9.792, 3.147], [2.519, 3.565, 4.397], [5.033, 3.565, 4.4], [3.772, 8.016, 4.404], [3.776, 4.457, 4.409], [0.003, 0.005, 4.406], [1.259, 4.451, 4.404], [2.516, 0.006, 4.406], [-0.002, 7.131, 4.402], [1.258, 8.019, 4.415], [1.26, 0.896, 4.415], [2.514, 7.126, 4.403], [3.778, 0.892, 4.417], [2.514, 2.676, 5.652], [5.039, 2.681, 5.663], [3.779, 8.906, 5.661], [3.778, 5.348, 5.666], [-0.003, 9.805, 5.67], [2.514, 6.229, 5.656], [1.258, 1.788, 5.674], [1.256, 5.35, 5.66], [5.039, 6.234, 5.656], [2.52, 9.797, 5.666], [3.78, 1.797, 5.68], [1.254, 8.911, 5.684], [2.503, 3.586, 6.906], [0.009, 3.585, 6.924], [3.772, 4.42, 6.908], [3.776, 7.973, 6.899], [1.254, 4.477, 6.921], [5.029, 0.019, 6.956], [2.535, 0.02, 6.946], [2.515, 7.109, 6.933], [1.263, 0.877, 6.938], [-0.002, 7.106, 6.937], [1.258, 7.979, 6.946], [3.783, 0.903, 6.966], [3.782, 8.878, 8.092], [2.502, 2.69, 8.111], [2.537, 9.739, 8.126], [0.021, 2.68, 8.136], [5.029, 9.732, 8.126], [1.274, 1.82, 8.172], [1.266, 8.942, 8.138], [3.76, 5.33, 8.127], [3.774, 1.894, 8.174], [2.534, 6.171, 8.144], [4.993, 6.166, 8.153], [1.249, 5.339, 8.248], [1.289, 3.467, 9.753], [3.79, 7.226, 9.714], [3.802, 9.852, 9.929], [1.295, 0.623, 9.94], [3.709, 4.511, 10.054], [1.288, 8.438, 10.112], [3.813, 1.71, 10.255], [0.632, 4.577, 11.939], [3.021, 8.609, 12.143], [0.355, 9.942, 12.192], [0.277, 7.164, 12.153], [0.469, 1.954, 12.285], [2.804, 5.945, 12.085], [3.065, 3.279, 12.354], [2.712, 0.593, 12.294], [4.542, 3.122, 14.462], [4.439, 8.461, 14.321], [4.35, 5.733, 14.196], [4.512, 0.488, 14.412], [1.799, 4.532, 14.45], [1.993, 9.855, 14.407], [1.919, 7.187, 14.31], [1.987, 1.842, 14.477], [1.048, 0.48, 16.636], [0.989, 5.84, 16.577], [1.126, 3.138, 16.711], [1.051, 8.502, 16.599], [3.651, 1.846, 16.624], [3.53, 7.172, 16.512], [3.585, 4.512, 16.568], [3.606, 9.817, 16.618]]}}, {"contact_face": "(101)", "contact_strains_percent": [5.5, 0.7], "area_angstrom2": 53.8, "formula": "C170Pt30V12", "electron_barrier_eV": 4.23, "hole_barrier_eV": 1.07, "interface_energy_J_per_m2": 4.11, "rough_electron_barriers_at_the_semiconductors_upper_and_lower_faces_from_the_field_in_its_middle_eV": [4.32, 4.13], "k_mesh": [6, 4, 1], "largest_force_eV_per_angstrom": 0.241, "relaxation_settled": true, "thickest_mixed_layer_angstrom": 0.0, "contact_atoms": 42, "contact_atoms_over_3.6_angstrom_from_the_semiconductors": 22, "structure_from_the_learned_potential": {"lattice_angstrom": [[5.035, 0.0, 0.0], [0.0, 10.682, 0.0], [2.643, 4.143, 30.136]], "species": ["Pt", "Pt", "Pt", "Pt", "Pt", "Pt", "Pt", "Pt", "V", "Pt", "V", "V", "C", "C", "C", "C", "C", "C", "C", "C", "C", "C", "C", "C", "C", "C", "C", "C", "C", "C", "C", "C", "C", "C", "C", "C", "C", "C", "C", "C", "C", "C", "C", "C", "C", "C", "C", "C", "C", "C", "C", "C", "C", "C", "C", "C", "C", "C", "C", "C", "C", "C", "C", "C", "C", "C", "C", "C", "C", "C", "C", "C", "C", "C", "C", "C", "C", "C", "C", "C", "C", "C", "C", "C", "C", "C", "C", "C", "C", "C", "C", "C", "C", "C", "C", "C", "C", "C", "C", "C", "C", "C", "C", "C", "C", "C", "C", "C", "C", "C", "C", "C", "C", "C", "C", "C", "C", "C", "C", "C", "C", "C", "C", "C", "C", "C", "C", "C", "C", "C", "C", "C", "C", "C", "C", "C", "C", "C", "C", "C", "C", "C", "C", "C", "C", "C", "C", "C", "C", "C", "C", "C", "C", "C", "C", "C", "C", "C", "C", "C", "C", "C", "C", "C", "C", "C", "C", "C", "C", "C", "C", "C", "C", "C", "C", "C", "C", "C", "C", "C", "C", "C", "Pt", "Pt", "Pt", "V", "V", "V", "Pt", "Pt", "Pt", "Pt", "Pt", "Pt", "Pt", "Pt", "Pt", "V", "V", "V", "Pt", "Pt", "Pt", "Pt", "Pt", "Pt", "Pt", "Pt", "Pt", "V", "V", "V"], "cartesian_positions_angstrom": [[4.654, 3.475, -12.074], [0.946, 6.988, -12.079], [2.766, 10.571, -11.949], [2.308, 4.613, -11.486], [3.587, 7.94, -11.249], [0.3, 0.868, -11.091], [1.272, 8.969, -10.155], [3.148, 2.169, -9.972], [0.79, 3.386, -9.908], [4.191, 5.666, -9.887], [1.602, 6.326, -9.712], [3.773, 9.846, -9.637], [1.234, 1.597, -9.442], [1.239, 7.985, -8.22], [1.232, 0.8, -8.205], [2.583, 3.596, -8.198], [4.997, 7.146, -8.203], [3.762, 8.054, -8.193], [3.844, 4.449, -8.182], [1.326, 4.444, -8.176], [2.518, 7.198, -8.142], [3.728, 0.844, -8.146], [4.975, 10.681, -8.139], [2.521, 10.646, -8.129], [0.048, 3.615, -8.102], [2.53, 2.652, -6.96], [1.26, 1.766, -6.944], [3.78, 1.796, -6.94], [1.279, 5.369, -6.946], [0.016, 2.659, -6.933], [3.788, 5.367, -6.934], [2.532, 6.253, -6.922], [1.228, 8.908, -6.946], [5.035, 6.24, -6.945], [5.012, 9.794, -6.906], [2.506, 9.766, -6.912], [3.776, 8.9, -6.901], [3.777, 4.453, -5.679], [0.01, 3.562, -5.664], [1.271, 4.463, -5.668], [1.267, 0.885, -5.669], [2.519, 3.558, -5.68], [3.774, 0.888, -5.661], [1.259, 8.008, -5.673], [2.52, 7.123, -5.65], [5.034, 0.006, -5.653], [2.514, -0.014, -5.651], [3.774, 8.007, -5.65], [0.005, 7.126, -5.668], [1.258, 1.784, -4.41], [3.78, 5.339, -4.41], [3.777, 1.79, -4.403], [5.038, 2.675, -4.403], [5.04, 9.797, -4.397], [1.261, 5.349, -4.401], [1.256, 8.898, -4.41], [5.035, 6.237, -4.406], [2.516, 2.67, -4.409], [2.522, 6.231, -4.399], [3.782, 8.902, -4.392], [2.516, 9.786, -4.394], [0.0, 7.121, -3.147], [3.777, 4.451, -3.147], [0.0, 0.0, -3.147], [3.777, 8.011, -3.147], [0.0, 3.561, -3.147], [3.777, 0.89, -3.147], [2.518, 7.121, -3.147], [1.259, 4.451, -3.147], [2.518, 0.0, -3.147], [1.259, 8.011, -3.147], [2.518, 3.561, -3.147], [1.259, 0.89, -3.147], [1.259, 8.902, -1.888], [0.0, 6.231, -1.888], [1.259, 1.78, -1.888], [0.0, 9.792, -1.888], [1.259, 5.341, -1.888], [0.0, 2.67, -1.888], [3.777, 8.902, -1.888], [2.518, 6.231, -1.888], [3.777, 1.78, -1.888], [2.518, 9.792, -1.888], [3.777, 5.341, -1.888], [2.518, 2.67, -1.888], [2.518, 0.0, -0.629], [1.259, 8.011, -0.629], [2.518, 3.561, -0.629], [1.259, 0.89, -0.629], [2.518, 7.121, -0.629], [1.259, 4.451, -0.629], [0.0, 0.0, -0.629], [3.777, 8.011, -0.629], [0.0, 3.561, -0.629], [3.777, 0.89, -0.629], [0.0, 7.121, -0.629], [3.777, 4.451, -0.629], [3.777, 1.78, 0.629], [2.518, 9.792, 0.629], [3.777, 5.341, 0.629], [2.518, 2.67, 0.629], [3.777, 8.902, 0.629], [2.518, 6.231, 0.629], [1.259, 1.78, 0.629], [0.0, 9.792, 0.629], [1.259, 5.341, 0.629], [0.0, 2.67, 0.629], [1.259, 8.902, 0.629], [0.0, 6.231, 0.629], [0.0, 3.561, 1.888], [3.777, 0.89, 1.888], [0.0, 7.121, 1.888], [3.777, 4.451, 1.888], [0.0, 0.0, 1.888], [3.777, 8.011, 1.888], [2.518, 3.561, 1.888], [1.259, 0.89, 1.888], [2.518, 7.121, 1.888], [1.259, 4.451, 1.888], [2.518, 0.0, 1.888], [1.259, 8.011, 1.888], [1.259, 5.341, 3.147], [0.0, 2.67, 3.147], [1.259, 8.902, 3.147], [0.0, 6.231, 3.147], [1.259, 1.78, 3.147], [0.0, 9.792, 3.147], [3.777, 5.341, 3.147], [2.518, 2.67, 3.147], [3.777, 8.902, 3.147], [2.518, 6.231, 3.147], [3.777, 1.78, 3.147], [2.518, 9.792, 3.147], [5.038, 3.558, 4.396], [1.258, 4.452, 4.399], [3.777, 0.888, 4.398], [2.518, 7.123, 4.408], [3.778, 4.448, 4.402], [1.262, 8.011, 4.405], [2.517, 3.56, 4.401], [2.522, 10.678, 4.4], [0.0, -0.004, 4.41], [3.777, 8.012, 4.402], [5.036, 7.125, 4.407], [1.26, 0.886, 4.407], [5.032, 2.666, 5.645], [1.253, 5.341, 5.658], [3.782, 1.783, 5.647], [2.517, 6.227, 5.664], [3.772, 5.342, 5.659], [1.27, 8.9, 5.671], [2.516, 2.665, 5.659], [3.777, 8.896, 5.668], [5.036, 6.234, 5.668], [2.523, 9.797, 5.661], [1.261, 1.781, 5.664], [5.046, 9.784, 5.68], [5.012, 3.565, 6.892], [1.235, 4.43, 6.904], [3.791, 0.902, 6.906], [3.75, 4.449, 6.918], [2.546, 0.026, 6.913], [2.499, 3.573, 6.923], [2.511, 7.113, 6.936], [1.282, 8.01, 6.94], [5.044, 7.122, 6.935], [3.787, 7.973, 6.938], [1.278, 0.886, 6.948], [0.026, 0.022, 6.956], [3.845, 8.932, 8.112], [-0.014, 2.641, 8.133], [1.216, 5.303, 8.138], [2.634, 9.815, 8.142], [3.742, 1.817, 8.146], [3.724, 5.342, 8.164], [1.253, 1.832, 8.148], [0.044, 9.718, 8.181], [2.496, 2.675, 8.184], [4.993, 6.199, 8.188], [1.363, 8.968, 8.196], [2.46, 6.18, 8.214], [5.023, 7.008, 9.43], [3.453, 0.444, 9.683], [0.155, 3.988, 9.706], [1.94, 7.617, 9.774], [2.642, 4.588, 9.886], [4.517, 8.712, 10.125], [1.475, 1.937, 10.171], [4.938, 6.175, 11.248], [3.662, 2.618, 11.328], [1.86, 9.748, 11.343], [4.376, 0.107, 12.207], [1.066, 3.817, 12.24], [2.64, 7.22, 12.285], [0.214, 8.285, 12.997], [1.887, 1.26, 12.899], [3.601, 4.716, 13.068], [2.777, 9.354, 13.742], [4.549, 2.256, 13.816], [1.146, 5.825, 13.875], [3.712, 6.837, 14.779], [0.401, 10.443, 14.694], [1.957, 3.328, 14.764], [1.125, 7.905, 15.571], [2.881, 0.878, 15.43], [4.486, 4.368, 15.623], [3.637, 9.069, 16.24], [0.275, 1.879, 16.37], [2.01, 5.427, 16.456], [1.395, 10.092, 17.056], [2.822, 2.922, 17.302], [4.633, 6.448, 17.257]]}, "structure_relaxed_in_r2scan": {"lattice_angstrom": [[5.035, 0.0, 0.0], [0.0, 10.682, 0.0], [2.617, 4.086, 30.074]], "species": ["Pt", "Pt", "Pt", "Pt", "Pt", "Pt", "Pt", "Pt", "V", "Pt", "V", "V", "C", "C", "C", "C", "C", "C", "C", "C", "C", "C", "C", "C", "C", "C", "C", "C", "C", "C", "C", "C", "C", "C", "C", "C", "C", "C", "C", "C", "C", "C", "C", "C", "C", "C", "C", "C", "C", "C", "C", "C", "C", "C", "C", "C", "C", "C", "C", "C", "C", "C", "C", "C", "C", "C", "C", "C", "C", "C", "C", "C", "C", "C", "C", "C", "C", "C", "C", "C", "C", "C", "C", "C", "C", "C", "C", "C", "C", "C", "C", "C", "C", "C", "C", "C", "C", "C", "C", "C", "C", "C", "C", "C", "C", "C", "C", "C", "C", "C", "C", "C", "C", "C", "C", "C", "C", "C", "C", "C", "C", "C", "C", "C", "C", "C", "C", "C", "C", "C", "C", "C", "C", "C", "C", "C", "C", "C", "C", "C", "C", "C", "C", "C", "C", "C", "C", "C", "C", "C", "C", "C", "C", "C", "C", "C", "C", "C", "C", "C", "C", "C", "C", "C", "C", "C", "C", "C", "C", "C", "C", "C", "C", "C", "C", "C", "C", "C", "C", "C", "C", "C", "Pt", "Pt", "Pt", "V", "V", "V", "Pt", "Pt", "Pt", "Pt", "Pt", "Pt", "Pt", "Pt", "Pt", "V", "V", "V", "Pt", "Pt", "Pt", "Pt", "Pt", "Pt", "Pt", "Pt", "Pt", "V", "V", "V"], "cartesian_positions_angstrom": [[4.808, 3.545, -12.025], [1.245, 7.031, -12.058], [2.885, 10.631, -11.928], [2.386, 4.541, -11.48], [3.867, 8.061, -11.288], [0.372, 0.879, -11.13], [1.341, 8.984, -10.157], [3.172, 2.134, -9.977], [0.815, 3.379, -9.858], [4.184, 5.722, -9.873], [1.577, 6.294, -9.69], [3.791, 9.844, -9.613], [1.269, 1.562, -9.472], [1.23, 7.987, -8.239], [1.233, 0.801, -8.204], [2.59, 3.608, -8.198], [4.974, 7.146, -8.196], [3.752, 8.061, -8.192], [3.844, 4.463, -8.189], [1.33, 4.469, -8.187], [2.514, 7.198, -8.146], [3.721, 0.853, -8.183], [4.99, 10.684, -8.139], [2.501, 10.65, -8.116], [0.041, 3.622, -8.096], [2.531, 2.669, -6.969], [1.266, 1.772, -6.94], [3.772, 1.792, -6.942], [1.276, 5.378, -6.943], [0.015, 2.659, -6.942], [3.786, 5.363, -6.935], [2.531, 6.253, -6.928], [1.233, 8.905, -6.934], [5.03, 6.244, -6.943], [5.01, 9.788, -6.916], [2.504, 9.768, -6.907], [3.767, 8.896, -6.903], [3.777, 4.454, -5.674], [0.004, 3.56, -5.669], [1.262, 4.457, -5.684], [1.258, 0.89, -5.668], [2.518, 3.566, -5.684], [3.776, 0.888, -5.67], [1.252, 8.004, -5.666], [2.522, 7.125, -5.66], [5.032, 0.001, -5.659], [2.51, -0.002, -5.653], [3.777, 8.011, -5.652], [-0.001, 7.119, -5.664], [1.259, 1.784, -4.409], [3.776, 5.341, -4.407], [3.772, 1.786, -4.408], [5.035, 2.674, -4.41], [5.035, 9.797, -4.402], [1.26, 5.34, -4.411], [1.255, 8.907, -4.405], [5.035, 6.228, -4.407], [2.515, 2.676, -4.416], [2.516, 6.232, -4.405], [3.778, 8.904, -4.399], [2.516, 9.791, -4.4], [0.0, 7.121, -3.147], [3.777, 4.451, -3.147], [0.0, 0.0, -3.147], [3.777, 8.011, -3.147], [0.0, 3.561, -3.147], [3.777, 0.89, -3.147], [2.518, 7.121, -3.147], [1.259, 4.451, -3.147], [2.518, 0.0, -3.147], [1.259, 8.011, -3.147], [2.518, 3.561, -3.147], [1.259, 0.89, -3.147], [1.259, 8.902, -1.888], [0.0, 6.231, -1.888], [1.259, 1.78, -1.888], [0.0, 9.792, -1.888], [1.259, 5.341, -1.888], [0.0, 2.67, -1.888], [3.777, 8.902, -1.888], [2.518, 6.231, -1.888], [3.777, 1.78, -1.888], [2.518, 9.792, -1.888], [3.777, 5.341, -1.888], [2.518, 2.67, -1.888], [2.518, 0.0, -0.629], [1.259, 8.011, -0.629], [2.518, 3.561, -0.629], [1.259, 0.89, -0.629], [2.518, 7.121, -0.629], [1.259, 4.451, -0.629], [0.0, 0.0, -0.629], [3.777, 8.011, -0.629], [0.0, 3.561, -0.629], [3.777, 0.89, -0.629], [0.0, 7.121, -0.629], [3.777, 4.451, -0.629], [3.777, 1.78, 0.629], [2.518, 9.792, 0.629], [3.777, 5.341, 0.629], [2.518, 2.67, 0.629], [3.777, 8.902, 0.629], [2.518, 6.231, 0.629], [1.259, 1.78, 0.629], [0.0, 9.792, 0.629], [1.259, 5.341, 0.629], [0.0, 2.67, 0.629], [1.259, 8.902, 0.629], [0.0, 6.231, 0.629], [0.0, 3.561, 1.888], [3.777, 0.89, 1.888], [0.0, 7.121, 1.888], [3.777, 4.451, 1.888], [0.0, 0.0, 1.888], [3.777, 8.011, 1.888], [2.518, 3.561, 1.888], [1.259, 0.89, 1.888], [2.518, 7.121, 1.888], [1.259, 4.451, 1.888], [2.518, 0.0, 1.888], [1.259, 8.011, 1.888], [1.259, 5.341, 3.147], [0.0, 2.67, 3.147], [1.259, 8.902, 3.147], [0.0, 6.231, 3.147], [1.259, 1.78, 3.147], [0.0, 9.792, 3.147], [3.777, 5.341, 3.147], [2.518, 2.67, 3.147], [3.777, 8.902, 3.147], [2.518, 6.231, 3.147], [3.777, 1.78, 3.147], [2.518, 9.792, 3.147], [5.035, 3.562, 4.397], [1.258, 4.449, 4.399], [3.778, 0.888, 4.399], [2.516, 7.124, 4.411], [3.777, 4.452, 4.404], [1.261, 8.015, 4.413], [2.518, 3.563, 4.407], [2.522, 10.68, 4.403], [0.001, -0.003, 4.411], [3.777, 8.011, 4.411], [5.037, 7.126, 4.408], [1.26, 0.886, 4.409], [5.036, 2.664, 5.642], [1.255, 5.342, 5.652], [3.782, 1.78, 5.648], [2.514, 6.229, 5.674], [3.772, 5.348, 5.664], [1.268, 8.903, 5.682], [2.516, 2.666, 5.664], [3.779, 8.894, 5.677], [5.039, 6.236, 5.666], [2.525, 9.791, 5.664], [1.264, 1.775, 5.669], [5.042, 9.786, 5.682], [5.016, 3.56, 6.886], [1.237, 4.438, 6.9], [3.786, 0.902, 6.904], [3.758, 4.45, 6.92], [2.543, 0.018, 6.913], [2.502, 3.579, 6.927], [2.515, 7.1, 6.955], [1.282, 8.012, 6.961], [5.041, 7.127, 6.932], [3.782, 7.976, 6.955], [1.274, 0.88, 6.948], [0.018, 0.018, 6.955], [3.83, 8.93, 8.127], [-0.013, 2.645, 8.124], [1.203, 5.296, 8.143], [2.621, 9.825, 8.148], [3.749, 1.813, 8.132], [3.758, 5.32, 8.186], [1.252, 1.836, 8.134], [0.028, 9.756, 8.177], [2.502, 2.67, 8.174], [5.006, 6.211, 8.179], [1.348, 8.984, 8.2], [2.454, 6.16, 8.252], [5.074, 7.024, 9.425], [3.481, 0.456, 9.673], [0.085, 4.055, 9.659], [1.964, 7.597, 9.807], [2.563, 4.55, 9.919], [4.614, 8.755, 10.098], [1.408, 1.852, 10.154], [5.009, 6.198, 11.249], [3.671, 2.615, 11.292], [1.846, 9.803, 11.313], [4.404, 0.127, 12.214], [1.093, 3.843, 12.175], [2.75, 7.348, 12.277], [0.273, 8.307, 13.003], [1.954, 1.27, 12.908], [3.62, 4.755, 12.967], [2.837, 9.419, 13.741], [4.616, 2.279, 13.769], [1.279, 5.892, 13.792], [3.756, 6.838, 14.734], [0.512, 10.461, 14.698], [2.031, 3.37, 14.688], [1.158, 7.92, 15.594], [2.997, 0.928, 15.438], [4.544, 4.372, 15.549], [3.693, 9.098, 16.207], [0.427, 1.926, 16.316], [2.07, 5.451, 16.397], [1.464, 10.123, 17.107], [2.964, 2.944, 17.175], [4.638, 6.422, 17.159]]}}, {"contact_face": "(103)", "contact_strains_percent": [4.8, -5.1], "area_angstrom2": 53.8, "formula": "C181Pt36V14", "electron_barrier_eV": 4.23, "hole_barrier_eV": 1.07, "interface_energy_J_per_m2": 4.06, "k_mesh": [4, 4, 1], "largest_force_eV_per_angstrom": 0.2, "relaxation_settled": true, "thickest_mixed_layer_angstrom": 0.0, "contact_atoms": 50, "contact_atoms_over_3.6_angstrom_from_the_semiconductors": 30, "structure_from_the_learned_potential": {"lattice_angstrom": [[2.518, 7.121, 0.0], [-7.553, 0.0, 0.0], [0.663, -0.967, 33.189]], "species": ["Pt", "Pt", "Pt", "Pt", "V", "V", "Pt", "Pt", "Pt", "Pt", "Pt", "Pt", "V", "V", "C", "C", "C", "C", "C", "C", "C", "C", "C", "C", "C", "C", "C", "C", "C", "C", "C", "C", "C", "C", "C", "C", "C", "C", "C", "C", "C", "C", "C", "C", "C", "C", "C", "C", "C", "C", "C", "C", "C", "C", "C", "C", "C", "C", "C", "C", "C", "C", "C", "C", "C", "C", "C", "C", "C", "C", "C", "C", "C", "C", "C", "C", "C", "C", "C", "C", "C", "C", "C", "C", "C", "C", "C", "C", "C", "C", "C", "C", "C", "C", "C", "C", "C", "C", "C", "C", "C", "C", "C", "C", "C", "C", "C", "C", "C", "C", "C", "C", "C", "C", "C", "C", "C", "C", "C", "C", "C", "C", "C", "C", "C", "C", "C", "C", "C", "C", "C", "C", "C", "C", "C", "C", "C", "C", "C", "C", "C", "C", "C", "C", "C", "C", "C", "C", "C", "C", "C", "C", "C", "C", "C", "C", "C", "C", "C", "C", "C", "C", "C", "C", "C", "C", "C", "C", "C", "C", "C", "C", "C", "C", "C", "C", "C", "C", "C", "C", "C", "C", "C", "C", "C", "C", "C", "C", "C", "C", "C", "C", "C", "C", "C", "V", "V", "Pt", "Pt", "Pt", "Pt", "Pt", "Pt", "V", "V", "Pt", "Pt", "Pt", "Pt", "Pt", "Pt", "V", "V", "Pt", "Pt", "Pt", "Pt", "Pt", "Pt", "V", "V", "Pt", "Pt", "Pt", "Pt", "Pt", "Pt", "V", "V", "Pt", "Pt"], "cartesian_positions_angstrom": [[0.005, 5.652, -12.648], [-1.139, 2.277, -12.637], [-6.063, 1.462, -12.152], [-4.655, 5.088, -12.096], [-3.393, 0.773, -11.632], [-2.105, 4.454, -11.595], [-0.874, 0.12, -11.186], [0.797, 3.711, -11.062], [-2.853, 6.58, -10.236], [-2.131, 2.599, -10.089], [-0.264, 5.854, -9.835], [-4.782, 2.234, -9.795], [-5.092, 5.255, -9.603], [0.243, 1.676, -9.587], [-2.476, 3.646, -8.273], [-2.562, 0.072, -8.235], [-1.176, 4.438, -8.196], [0.045, 3.536, -8.181], [-3.852, 0.898, -8.184], [-5.085, 0.036, -8.168], [-1.251, 0.862, -8.167], [-3.775, 4.44, -8.161], [2.476, 7.096, -8.14], [-4.991, 3.568, -8.136], [1.288, 4.383, -8.127], [-6.346, 0.826, -8.072], [-2.507, 2.678, -6.972], [-1.233, 5.355, -6.951], [-2.516, 6.2, -6.949], [-3.783, 1.799, -6.948], [0.0, 6.25, -6.944], [-1.262, 1.789, -6.931], [1.253, 5.333, -6.911], [-3.772, 5.33, -6.918], [0.004, 2.658, -6.908], [-5.044, 6.198, -6.904], [-5.039, 2.656, -6.894], [-6.303, 1.775, -6.884], [-2.506, 3.56, -5.685], [-5.029, -0.008, -5.667], [-2.529, 0.013, -5.674], [-3.784, 0.901, -5.665], [-1.253, 4.454, -5.665], [-1.264, 0.889, -5.661], [-3.768, 4.441, -5.656], [-0.006, 3.555, -5.653], [1.242, 4.457, -5.639], [-5.044, 3.57, -5.654], [-5.033, 7.123, -5.66], [-6.286, 0.889, -5.638], [-2.517, 6.222, -4.405], [-2.512, 2.67, -4.412], [-3.773, 1.787, -4.404], [0.002, 6.237, -4.411], [-1.254, 5.347, -4.406], [-1.258, 1.78, -4.404], [-3.778, 5.336, -4.403], [-5.033, 2.673, -4.404], [1.262, 5.351, -4.389], [-0.002, 2.667, -4.396], [-6.291, 1.782, -4.388], [-5.031, 6.236, -4.406], [-2.518, 0.0, -3.147], [-1.259, 4.451, -3.147], [-2.518, 3.561, -3.147], [-3.777, 0.89, -3.147], [-7.553, 0.0, -3.147], [1.259, 4.451, -3.147], [0.0, 3.561, -3.147], [-1.259, 0.89, -3.147], [-5.036, 0.0, -3.147], [-3.777, 4.451, -3.147], [-5.036, 3.561, -3.147], [-6.294, 0.89, -3.147], [-1.259, 1.78, -1.888], [0.0, 6.231, -1.888], [-1.259, 5.341, -1.888], [-2.518, 2.67, -1.888], [-6.294, 1.78, -1.888], [-5.036, 6.231, -1.888], [1.259, 5.341, -1.888], [0.0, 2.67, -1.888], [-3.777, 1.78, -1.888], [-2.518, 6.231, -1.888], [-3.777, 5.341, -1.888], [-5.036, 2.67, -1.888], [0.0, 3.561, -0.629], [-1.259, 0.89, -0.629], [-2.518, 0.0, -0.629], [-1.259, 4.451, -0.629], [-5.036, 3.561, -0.629], [-6.294, 0.89, -0.629], [0.0, 0.0, -0.629], [1.259, 4.451, -0.629], [-2.518, 3.561, -0.629], [-3.777, 0.89, -0.629], [-5.036, 0.0, -0.629], [-3.777, 4.451, -0.629], [1.259, 5.341, 0.629], [0.0, 2.67, 0.629], [-1.259, 1.78, 0.629], [0.0, 6.231, 0.629], [-3.777, 5.341, 0.629], [-5.036, 2.67, 0.629], [-6.294, 1.78, 0.629], [-5.036, 6.231, 0.629], [-1.259, 5.341, 0.629], [-2.518, 2.67, 0.629], [-3.777, 1.78, 0.629], [-2.518, 6.231, 0.629], [-7.553, 0.0, 1.888], [1.259, 4.451, 1.888], [0.0, 3.561, 1.888], [-1.259, 0.89, 1.888], [-5.036, 0.0, 1.888], [-3.777, 4.451, 1.888], [-5.036, 3.561, 1.888], [-6.294, 0.89, 1.888], [-2.518, 0.0, 1.888], [-1.259, 4.451, 1.888], [-2.518, 3.561, 1.888], [-3.777, 0.89, 1.888], [-6.294, 1.78, 3.147], [-5.036, 6.231, 3.147], [1.259, 5.341, 3.147], [0.0, 2.67, 3.147], [-3.777, 1.78, 3.147], [-2.518, 6.231, 3.147], [-3.777, 5.341, 3.147], [-5.036, 2.67, 3.147], [-1.259, 1.78, 3.147], [0.0, 6.231, 3.147], [-1.259, 5.341, 3.147], [-2.518, 2.67, 3.147], [0.003, 0.001, 4.401], [-3.78, 4.451, 4.405], [-6.291, 0.895, 4.402], [1.259, 4.447, 4.397], [-0.004, 3.559, 4.4], [-5.035, 3.554, 4.407], [-2.522, 3.56, 4.408], [-5.036, -0.002, 4.405], [-2.522, -0.005, 4.405], [-1.263, 0.885, 4.406], [-1.263, 4.449, 4.406], [-3.778, 0.888, 4.409], [1.259, 5.34, 5.652], [-3.773, 5.344, 5.658], [-6.294, 1.782, 5.659], [-5.035, 6.234, 5.654], [-1.264, 1.778, 5.668], [-2.516, 6.237, 5.669], [-0.005, 2.672, 5.656], [-5.036, 2.672, 5.67], [-2.52, 2.67, 5.674], [-1.26, 5.348, 5.663], [0.002, 6.239, 5.672], [-3.778, 1.784, 5.67], [1.257, 4.458, 6.914], [-7.548, 0.009, 6.902], [-6.293, 0.9, 6.916], [-0.004, 3.566, 6.906], [-3.776, 4.45, 6.914], [-5.033, 3.567, 6.92], [-5.039, 0.008, 6.932], [-1.257, 0.895, 6.937], [-2.524, 0.016, 6.93], [-2.517, 3.563, 6.938], [-1.26, 4.458, 6.93], [-3.783, 0.9, 6.946], [1.272, 5.375, 8.158], [-5.024, 6.245, 8.152], [0.0, 2.675, 8.159], [-3.779, 5.339, 8.17], [-6.297, 1.8, 8.172], [-0.004, 6.23, 8.182], [-2.533, 6.222, 8.193], [-5.028, 2.666, 8.188], [-1.267, 1.806, 8.208], [-1.259, 5.358, 8.214], [-2.523, 2.663, 8.227], [-3.785, 1.765, 8.25], [0.035, 3.615, 9.35], [-0.009, 0.044, 9.374], [1.291, 4.466, 9.391], [-5.044, 3.608, 9.408], [-3.765, 4.447, 9.419], [-6.324, 0.911, 9.423], [0.011, 7.1, 9.437], [-1.212, 4.428, 9.436], [-1.275, 0.831, 9.439], [-2.597, 7.118, 9.453], [-2.5, 3.596, 9.479], [-3.815, 0.78, 9.541], [-2.519, 2.97, 10.835], [-6.503, 2.796, 10.854], [1.496, 6.174, 10.88], [-3.405, 5.748, 11.016], [-4.13, 1.877, 11.323], [-0.797, 5.125, 11.433], [-1.221, 1.585, 11.465], [-5.145, 4.309, 12.453], [-6.383, 0.77, 12.467], [-2.533, 3.637, 12.686], [-3.798, 0.056, 12.992], [0.16, 3.028, 13.38], [1.41, 6.542, 13.426], [-3.419, 5.778, 13.952], [-4.718, 2.27, 14.021], [-2.06, 1.662, 14.382], [-0.78, 5.188, 14.442], [-5.725, 4.488, 15.093], [-6.959, 0.955, 15.032], [-3.019, 3.765, 15.694], [-4.289, 0.205, 15.644], [-0.383, 3.115, 16.127], [0.87, 6.723, 16.15], [-5.304, 2.444, 16.684], [-4.052, 6.015, 16.643], [-1.35, 5.31, 17.233], [-2.621, 1.742, 17.26], [1.298, 4.617, 17.827], [0.048, 1.051, 17.839], [-3.631, 3.948, 18.353], [-4.847, 0.381, 18.328], [-0.991, 3.275, 18.821], [0.332, 6.826, 18.899], [-4.538, 6.152, 19.403], [-5.794, 2.561, 19.453], [-1.904, 5.456, 19.982], [-3.173, 1.868, 20.036]]}, "structure_relaxed_in_r2scan": {"lattice_angstrom": [[2.518, 7.121, 0.0], [-7.553, 0.0, 0.0], [0.691, -0.798, 33.124]], "species": ["Pt", "Pt", "Pt", "Pt", "V", "V", "Pt", "Pt", "Pt", "Pt", "Pt", "Pt", "V", "V", "C", "C", "C", "C", "C", "C", "C", "C", "C", "C", "C", "C", "C", "C", "C", "C", "C", "C", "C", "C", "C", "C", "C", "C", "C", "C", "C", "C", "C", "C", "C", "C", "C", "C", "C", "C", "C", "C", "C", "C", "C", "C", "C", "C", "C", "C", "C", "C", "C", "C", "C", "C", "C", "C", "C", "C", "C", "C", "C", "C", "C", "C", "C", "C", "C", "C", "C", "C", "C", "C", "C", "C", "C", "C", "C", "C", "C", "C", "C", "C", "C", "C", "C", "C", "C", "C", "C", "C", "C", "C", "C", "C", "C", "C", "C", "C", "C", "C", "C", "C", "C", "C", "C", "C", "C", "C", "C", "C", "C", "C", "C", "C", "C", "C", "C", "C", "C", "C", "C", "C", "C", "C", "C", "C", "C", "C", "C", "C", "C", "C", "C", "C", "C", "C", "C", "C", "C", "C", "C", "C", "C", "C", "C", "C", "C", "C", "C", "C", "C", "C", "C", "C", "C", "C", "C", "C", "C", "C", "C", "C", "C", "C", "C", "C", "C", "C", "C", "C", "C", "C", "C", "C", "C", "C", "C", "C", "C", "C", "C", "C", "C", "V", "V", "Pt", "Pt", "Pt", "Pt", "Pt", "Pt", "V", "V", "Pt", "Pt", "Pt", "Pt", "Pt", "Pt", "V", "V", "Pt", "Pt", "Pt", "Pt", "Pt", "Pt", "V", "V", "Pt", "Pt", "Pt", "Pt", "Pt", "Pt", "V", "V", "Pt", "Pt"], "cartesian_positions_angstrom": [[-0.112, 5.498, -12.614], [-1.19, 2.181, -12.619], [-6.147, 1.334, -12.112], [-4.747, 4.937, -12.028], [-3.448, 0.65, -11.614], [-2.194, 4.285, -11.6], [-0.948, -0.014, -11.204], [0.7, 3.593, -10.999], [-2.821, 6.488, -10.182], [-2.086, 2.487, -10.02], [-0.282, 5.778, -9.804], [-4.744, 2.174, -9.816], [-5.111, 5.21, -9.57], [0.256, 1.492, -9.645], [-2.461, 3.629, -8.263], [-2.569, 0.041, -8.218], [-1.175, 4.433, -8.191], [0.039, 3.53, -8.172], [-3.849, 0.895, -8.167], [-5.081, 0.033, -8.167], [-1.271, 0.85, -8.164], [-3.744, 4.429, -8.159], [2.481, 7.098, -8.157], [-4.977, 3.558, -8.188], [1.26, 4.387, -8.135], [-6.328, 0.837, -8.055], [-2.509, 2.679, -6.962], [-1.242, 5.344, -6.949], [-2.515, 6.203, -6.952], [-3.785, 1.805, -6.941], [-0.011, 6.239, -6.931], [-1.27, 1.778, -6.94], [1.255, 5.334, -6.922], [-3.764, 5.328, -6.926], [-0.002, 2.646, -6.913], [-5.038, 6.202, -6.912], [-5.037, 2.672, -6.903], [-6.302, 1.783, -6.89], [-2.513, 3.563, -5.68], [-5.029, -0.002, -5.676], [-2.521, 0.005, -5.666], [-3.775, 0.896, -5.668], [-1.255, 4.45, -5.672], [-1.262, 0.886, -5.665], [-3.77, 4.448, -5.656], [-0.004, 3.559, -5.659], [1.252, 4.45, -5.653], [-5.036, 3.568, -5.657], [-5.032, 7.12, -5.659], [-6.287, 0.89, -5.643], [-2.514, 6.23, -4.41], [-2.518, 2.669, -4.412], [-3.777, 1.785, -4.408], [0.0, 6.229, -4.406], [-1.258, 5.342, -4.409], [-1.26, 1.781, -4.407], [-3.776, 5.344, -4.405], [-5.036, 2.67, -4.402], [1.258, 5.342, -4.401], [-0.001, 2.667, -4.402], [-6.294, 1.78, -4.395], [-5.038, 6.231, -4.404], [-2.518, 0.0, -3.147], [-1.259, 4.451, -3.147], [-2.518, 3.561, -3.147], [-3.777, 0.89, -3.147], [-7.553, 0.0, -3.147], [1.259, 4.451, -3.147], [0.0, 3.561, -3.147], [-1.259, 0.89, -3.147], [-5.036, 0.0, -3.147], [-3.777, 4.451, -3.147], [-5.036, 3.561, -3.147], [-6.294, 0.89, -3.147], [-1.259, 1.78, -1.888], [0.0, 6.231, -1.888], [-1.259, 5.341, -1.888], [-2.518, 2.67, -1.888], [-6.294, 1.78, -1.888], [-5.036, 6.231, -1.888], [1.259, 5.341, -1.888], [0.0, 2.67, -1.888], [-3.777, 1.78, -1.888], [-2.518, 6.231, -1.888], [-3.777, 5.341, -1.888], [-5.036, 2.67, -1.888], [0.0, 3.561, -0.629], [-1.259, 0.89, -0.629], [-2.518, 0.0, -0.629], [-1.259, 4.451, -0.629], [-5.036, 3.561, -0.629], [-6.294, 0.89, -0.629], [0.0, 0.0, -0.629], [1.259, 4.451, -0.629], [-2.518, 3.561, -0.629], [-3.777, 0.89, -0.629], [-5.036, 0.0, -0.629], [-3.777, 4.451, -0.629], [1.259, 5.341, 0.629], [0.0, 2.67, 0.629], [-1.259, 1.78, 0.629], [0.0, 6.231, 0.629], [-3.777, 5.341, 0.629], [-5.036, 2.67, 0.629], [-6.294, 1.78, 0.629], [-5.036, 6.231, 0.629], [-1.259, 5.341, 0.629], [-2.518, 2.67, 0.629], [-3.777, 1.78, 0.629], [-2.518, 6.231, 0.629], [-7.553, 0.0, 1.888], [1.259, 4.451, 1.888], [0.0, 3.561, 1.888], [-1.259, 0.89, 1.888], [-5.036, 0.0, 1.888], [-3.777, 4.451, 1.888], [-5.036, 3.561, 1.888], [-6.294, 0.89, 1.888], [-2.518, 0.0, 1.888], [-1.259, 4.451, 1.888], [-2.518, 3.561, 1.888], [-3.777, 0.89, 1.888], [-6.294, 1.78, 3.147], [-5.036, 6.231, 3.147], [1.259, 5.341, 3.147], [0.0, 2.67, 3.147], [-3.777, 1.78, 3.147], [-2.518, 6.231, 3.147], [-3.777, 5.341, 3.147], [-5.036, 2.67, 3.147], [-1.259, 1.78, 3.147], [0.0, 6.231, 3.147], [-1.259, 5.341, 3.147], [-2.518, 2.67, 3.147], [0.001, 0.002, 4.402], [-3.774, 4.449, 4.403], [-6.29, 0.89, 4.402], [1.262, 4.449, 4.403], [0.0, 3.562, 4.402], [-5.033, 3.559, 4.406], [-2.518, 3.558, 4.409], [-5.033, -0.002, 4.407], [-2.519, -0.003, 4.409], [-1.262, 0.889, 4.411], [-1.261, 4.449, 4.407], [-3.775, 0.889, 4.411], [1.261, 5.338, 5.662], [-3.774, 5.339, 5.659], [-6.291, 1.784, 5.656], [-5.033, 6.234, 5.658], [-1.261, 1.784, 5.671], [-2.516, 6.23, 5.666], [-0.001, 2.674, 5.658], [-5.031, 2.67, 5.665], [-2.52, 2.671, 5.675], [-1.261, 5.338, 5.67], [-0.0, 6.228, 5.669], [-3.775, 1.781, 5.673], [1.261, 4.448, 6.924], [-7.547, 0.009, 6.908], [-6.287, 0.898, 6.913], [-0.004, 3.56, 6.911], [-3.775, 4.447, 6.918], [-5.028, 3.558, 6.922], [-5.034, 0.002, 6.926], [-1.261, 0.886, 6.934], [-2.52, 0.002, 6.926], [-2.518, 3.554, 6.94], [-1.261, 4.448, 6.935], [-3.776, 0.889, 6.94], [1.268, 5.366, 8.169], [-5.027, 6.24, 8.158], [0.006, 2.663, 8.167], [-3.775, 5.343, 8.168], [-6.291, 1.795, 8.176], [-0.005, 6.234, 8.191], [-2.532, 6.227, 8.188], [-5.022, 2.663, 8.2], [-1.26, 1.783, 8.208], [-1.257, 5.361, 8.205], [-2.516, 2.65, 8.224], [-3.782, 1.763, 8.232], [0.029, 3.608, 9.34], [0.015, 0.038, 9.376], [1.3, 4.46, 9.416], [-5.015, 3.608, 9.405], [-3.751, 4.466, 9.417], [-6.317, 0.912, 9.427], [-0.016, 7.106, 9.443], [-1.204, 4.438, 9.423], [-1.273, 0.825, 9.478], [-2.59, 7.126, 9.435], [-2.49, 3.6, 9.462], [-3.821, 0.797, 9.524], [-2.514, 2.974, 10.809], [-6.536, 2.875, 10.884], [1.511, 6.219, 10.872], [-3.393, 5.786, 11.029], [-4.166, 1.955, 11.288], [-0.786, 5.23, 11.364], [-1.22, 1.63, 11.462], [-5.138, 4.368, 12.448], [-6.401, 0.824, 12.453], [-2.501, 3.734, 12.64], [-3.829, 0.134, 12.98], [0.163, 3.082, 13.344], [1.378, 6.586, 13.365], [-3.424, 5.819, 13.924], [-4.768, 2.309, 14.01], [-2.071, 1.733, 14.296], [-0.787, 5.24, 14.391], [-5.751, 4.539, 15.068], [-6.972, 0.997, 15.017], [-3.033, 3.798, 15.683], [-4.324, 0.234, 15.604], [-0.401, 3.149, 16.094], [0.841, 6.792, 16.121], [-5.334, 2.49, 16.649], [-4.096, 6.059, 16.577], [-1.363, 5.367, 17.207], [-2.678, 1.778, 17.238], [1.236, 4.653, 17.8], [0.04, 1.092, 17.836], [-3.701, 3.996, 18.338], [-4.879, 0.405, 18.289], [-1.067, 3.316, 18.765], [0.31, 6.874, 18.886], [-4.599, 6.193, 19.352], [-5.786, 2.631, 19.45], [-1.98, 5.484, 19.991], [-3.228, 1.899, 20.028]]}}, {"contact_face": "(101)", "contact_strains_percent": [6.4, -0.1], "area_angstrom2": 53.8, "formula": "C144Pt36V15", "electron_barrier_eV": 4.09, "hole_barrier_eV": 1.2, "interface_energy_J_per_m2": 4.51, "k_mesh": [4, 4, 1], "largest_force_eV_per_angstrom": 0.259, "relaxation_settled": true, "thickest_mixed_layer_angstrom": 0.0, "contact_atoms": 51, "contact_atoms_over_3.6_angstrom_from_the_semiconductors": 33, "structure_from_the_learned_potential": {"lattice_angstrom": [[2.518, 7.121, 0.0], [-7.553, 0.0, 0.0], [0.358, 2.573, 30.065]], "species": ["Pt", "Pt", "Pt", "Pt", "Pt", "Pt", "Pt", "Pt", "Pt", "V", "V", "V", "C", "C", "C", "C", "C", "C", "C", "C", "C", "C", "C", "C", "C", "C", "C", "C", "C", "C", "C", "C", "C", "C", "C", "C", "C", "C", "C", "C", "C", "C", "C", "C", "C", "C", "C", "C", "C", "C", "C", "C", "C", "C", "C", "C", "C", "C", "C", "C", "C", "C", "C", "C", "C", "C", "C", "C", "C", "C", "C", "C", "C", "C", "C", "C", "C", "C", "C", "C", "C", "C", "C", "C", "C", "C", "C", "C", "C", "C", "C", "C", "C", "C", "C", "C", "C", "C", "C", "C", "C", "C", "C", "C", "C", "C", "C", "C", "C", "C", "C", "C", "C", "C", "C", "C", "C", "C", "C", "C", "C", "C", "C", "C", "C", "C", "C", "C", "C", "C", "C", "C", "C", "C", "C", "C", "C", "C", "C", "C", "C", "C", "C", "C", "C", "C", "C", "C", "C", "C", "C", "C", "C", "C", "C", "C", "V", "V", "V", "Pt", "Pt", "Pt", "Pt", "Pt", "Pt", "Pt", "Pt", "Pt", "V", "V", "V", "Pt", "Pt", "Pt", "Pt", "Pt", "Pt", "Pt", "Pt", "Pt", "V", "V", "V", "Pt", "Pt", "Pt", "Pt", "Pt", "Pt", "Pt", "Pt", "Pt", "V", "V", "V"], "cartesian_positions_angstrom": [[-2.378, 4.883, -10.943], [-1.523, 0.26, -10.766], [-5.748, 2.597, -10.77], [-5.066, 5.225, -9.972], [-4.431, 0.422, -9.941], [-0.811, 2.757, -9.838], [-0.208, 5.403, -9.339], [-3.507, 3.036, -9.19], [-7.015, 0.41, -8.614], [-2.754, 5.532, -8.542], [-6.29, 3.461, -8.395], [-2.326, 0.858, -8.378], [1.268, 5.343, -6.965], [0.007, 6.243, -6.958], [-5.016, 6.217, -6.938], [-5.045, 2.576, -6.936], [-6.333, 1.757, -6.928], [-1.287, 5.431, -6.905], [0.005, 2.642, -6.904], [-1.274, 1.826, -6.89], [-3.75, 1.755, -6.891], [-2.546, 2.585, -6.865], [-3.759, 5.415, -6.822], [-2.508, 6.211, -6.76], [-2.524, 3.591, -5.703], [-1.26, 4.439, -5.707], [-5.04, 3.54, -5.688], [1.268, 4.439, -5.681], [-0.005, 3.572, -5.685], [-7.563, 0.01, -5.662], [-6.304, 0.874, -5.664], [-3.787, 4.432, -5.673], [-1.267, 0.882, -5.65], [-2.51, -0.005, -5.659], [-3.767, 0.873, -5.641], [-5.032, 0.041, -5.635], [-5.039, 2.667, -4.405], [-5.042, 6.224, -4.402], [0.003, 6.21, -4.401], [0.0, 2.68, -4.403], [1.265, 5.331, -4.405], [-1.27, 5.34, -4.42], [-2.515, 2.675, -4.409], [-6.301, 1.781, -4.404], [-2.525, 6.236, -4.392], [-1.256, 1.786, -4.402], [-3.769, 1.786, -4.398], [-3.782, 5.339, -4.393], [-2.518, 0.0, -3.147], [-1.259, 4.451, -3.147], [-2.518, 3.561, -3.147], [-3.777, 0.89, -3.147], [-7.553, 0.0, -3.147], [1.259, 4.451, -3.147], [0.0, 3.561, -3.147], [-1.259, 0.89, -3.147], [-5.036, 0.0, -3.147], [-3.777, 4.451, -3.147], [-5.036, 3.561, -3.147], [-6.294, 0.89, -3.147], [-1.259, 1.78, -1.888], [0.0, 6.231, -1.888], [-1.259, 5.341, -1.888], [-2.518, 2.67, -1.888], [-6.294, 1.78, -1.888], [-5.036, 6.231, -1.888], [1.259, 5.341, -1.888], [0.0, 2.67, -1.888], [-3.777, 1.78, -1.888], [-2.518, 6.231, -1.888], [-3.777, 5.341, -1.888], [-5.036, 2.67, -1.888], [0.0, 3.561, -0.629], [-1.259, 0.89, -0.629], [-2.518, 0.0, -0.629], [-1.259, 4.451, -0.629], [-5.036, 3.561, -0.629], [-6.294, 0.89, -0.629], [0.0, 0.0, -0.629], [1.259, 4.451, -0.629], [-2.518, 3.561, -0.629], [-3.777, 0.89, -0.629], [-5.036, 0.0, -0.629], [-3.777, 4.451, -0.629], [1.259, 5.341, 0.629], [0.0, 2.67, 0.629], [-1.259, 1.78, 0.629], [0.0, 6.231, 0.629], [-3.777, 5.341, 0.629], [-5.036, 2.67, 0.629], [-6.294, 1.78, 0.629], [-5.036, 6.231, 0.629], [-1.259, 5.341, 0.629], [-2.518, 2.67, 0.629], [-3.777, 1.78, 0.629], [-2.518, 6.231, 0.629], [-7.553, 0.0, 1.888], [1.259, 4.451, 1.888], [0.0, 3.561, 1.888], [-1.259, 0.89, 1.888], [-5.036, 0.0, 1.888], [-3.777, 4.451, 1.888], [-5.036, 3.561, 1.888], [-6.294, 0.89, 1.888], [-2.518, 0.0, 1.888], [-1.259, 4.451, 1.888], [-2.518, 3.561, 1.888], [-3.777, 0.89, 1.888], [-6.294, 1.78, 3.147], [-5.036, 6.231, 3.147], [1.259, 5.341, 3.147], [0.0, 2.67, 3.147], [-3.777, 1.78, 3.147], [-2.518, 6.231, 3.147], [-3.777, 5.341, 3.147], [-5.036, 2.67, 3.147], [-1.259, 1.78, 3.147], [0.0, 6.231, 3.147], [-1.259, 5.341, 3.147], [-2.518, 2.67, 3.147], [-5.037, 3.56, 4.395], [-5.03, -0.002, 4.407], [-6.293, 0.884, 4.405], [-1.27, 0.887, 4.403], [-0.004, 7.11, 4.403], [-3.774, 4.46, 4.4], [-2.51, 3.571, 4.406], [1.259, 4.457, 4.416], [-0.002, 3.567, 4.411], [2.511, 7.125, 4.41], [-3.774, 0.889, 4.41], [-1.257, 4.463, 4.412], [-5.039, 2.633, 5.641], [-6.304, 1.798, 5.65], [-1.259, 1.78, 5.664], [-0.013, 2.666, 5.669], [-3.765, 1.801, 5.672], [-2.508, 2.672, 5.68], [-2.523, 6.249, 5.689], [-0.005, 6.224, 5.686], [-3.779, 5.363, 5.682], [-1.272, 5.356, 5.69], [1.252, 5.354, 5.71], [-5.038, 6.211, 5.707], [-5.047, 3.594, 6.759], [-3.799, 4.391, 6.834], [0.026, 0.087, 6.874], [-1.246, 0.839, 6.904], [-6.318, 0.908, 6.898], [-2.526, 0.026, 6.91], [1.278, 4.357, 6.91], [-3.737, 0.913, 6.935], [-5.021, 0.088, 6.94], [-2.549, 3.59, 6.952], [-0.019, 3.549, 6.962], [-1.274, 4.455, 6.975], [-0.186, 1.812, 8.379], [-1.266, 6.323, 8.401], [-4.809, 4.265, 8.548], [-3.064, 2.263, 8.622], [-4.04, 6.758, 9.205], [0.203, 4.386, 9.35], [0.807, 7.032, 9.848], [-5.64, 2.245, 9.944], [-2.495, 4.564, 9.987], [-4.32, 0.076, 10.786], [-0.993, 2.408, 10.776], [-5.17, 4.904, 10.952], [-7.048, 0.383, 11.67], [-3.661, 2.73, 11.654], [-0.314, 5.173, 11.679], [-6.435, 3.052, 12.544], [-3.066, 5.441, 12.575], [-2.227, 0.677, 12.503], [-1.539, 3.288, 13.332], [1.803, 5.661, 13.434], [-4.918, 0.912, 13.346], [-0.04, 1.14, 14.176], [-4.203, 3.479, 14.158], [-0.862, 5.884, 14.156], [-3.592, 6.181, 15.035], [-2.738, 1.434, 15.026], [0.588, 3.805, 15.041], [-5.504, 1.76, 15.917], [-2.113, 4.1, 15.899], [1.227, 6.476, 15.919], [-0.617, 1.952, 16.743], [-4.791, 4.328, 16.733], [-1.442, 6.7, 16.64], [-4.124, 6.921, 17.503], [-3.272, 2.186, 17.528], [0.074, 4.562, 17.571], [-2.653, 4.859, 18.398], [0.683, 7.191, 18.393], [-6.042, 2.504, 18.412]]}, "structure_relaxed_in_r2scan": {"lattice_angstrom": [[2.518, 7.121, 0.0], [-7.553, 0.0, 0.0], [0.645, 2.553, 29.824]], "species": ["Pt", "Pt", "Pt", "Pt", "Pt", "Pt", "Pt", "Pt", "Pt", "V", "V", "V", "C", "C", "C", "C", "C", "C", "C", "C", "C", "C", "C", "C", "C", "C", "C", "C", "C", "C", "C", "C", "C", "C", "C", "C", "C", "C", "C", "C", "C", "C", "C", "C", "C", "C", "C", "C", "C", "C", "C", "C", "C", "C", "C", "C", "C", "C", "C", "C", "C", "C", "C", "C", "C", "C", "C", "C", "C", "C", "C", "C", "C", "C", "C", "C", "C", "C", "C", "C", "C", "C", "C", "C", "C", "C", "C", "C", "C", "C", "C", "C", "C", "C", "C", "C", "C", "C", "C", "C", "C", "C", "C", "C", "C", "C", "C", "C", "C", "C", "C", "C", "C", "C", "C", "C", "C", "C", "C", "C", "C", "C", "C", "C", "C", "C", "C", "C", "C", "C", "C", "C", "C", "C", "C", "C", "C", "C", "C", "C", "C", "C", "C", "C", "C", "C", "C", "C", "C", "C", "C", "C", "C", "C", "C", "C", "V", "V", "V", "Pt", "Pt", "Pt", "Pt", "Pt", "Pt", "Pt", "Pt", "Pt", "V", "V", "V", "Pt", "Pt", "Pt", "Pt", "Pt", "Pt", "Pt", "Pt", "Pt", "V", "V", "V", "Pt", "Pt", "Pt", "Pt", "Pt", "Pt", "Pt", "Pt", "Pt", "V", "V", "V"], "cartesian_positions_angstrom": [[-2.505, 4.924, -10.818], [-1.752, 0.305, -10.67], [-5.98, 2.678, -10.638], [-5.289, 5.309, -10.01], [-4.469, 0.586, -10.019], [-1.058, 2.855, -9.788], [-0.506, 5.542, -9.001], [-3.744, 3.264, -8.909], [-7.114, 0.584, -8.655], [-3.132, 5.806, -8.589], [-6.43, 3.561, -8.332], [-2.439, 1.046, -8.382], [1.29, 5.325, -6.928], [0.027, 6.196, -6.923], [-5.003, 6.209, -6.911], [-5.025, 2.6, -6.96], [-6.354, 1.78, -6.965], [-1.24, 5.43, -6.855], [-0.024, 2.663, -6.877], [-1.276, 1.843, -6.898], [-3.78, 1.741, -6.869], [-2.576, 2.612, -6.9], [-3.753, 5.39, -6.797], [-2.499, 6.198, -6.785], [-2.527, 3.567, -5.698], [-1.253, 4.423, -5.711], [-5.036, 3.533, -5.688], [1.278, 4.443, -5.666], [0.005, 3.569, -5.662], [-7.557, 0.017, -5.685], [-6.302, 0.892, -5.675], [-3.787, 4.418, -5.673], [-1.263, 0.901, -5.668], [-2.509, 0.02, -5.672], [-3.775, 0.874, -5.646], [-5.037, 0.034, -5.649], [-5.036, 2.66, -4.41], [-5.036, 6.231, -4.408], [0.001, 6.223, -4.416], [-0.001, 2.677, -4.4], [1.265, 5.339, -4.407], [-1.264, 5.343, -4.419], [-2.516, 2.667, -4.41], [-6.3, 1.786, -4.411], [-2.524, 6.234, -4.398], [-1.257, 1.785, -4.403], [-3.774, 1.779, -4.398], [-3.78, 5.333, -4.4], [-2.518, 0.0, -3.147], [-1.259, 4.451, -3.147], [-2.518, 3.561, -3.147], [-3.777, 0.89, -3.147], [-7.553, 0.0, -3.147], [1.259, 4.451, -3.147], [0.0, 3.561, -3.147], [-1.259, 0.89, -3.147], [-5.036, 0.0, -3.147], [-3.777, 4.451, -3.147], [-5.036, 3.561, -3.147], [-6.294, 0.89, -3.147], [-1.259, 1.78, -1.888], [0.0, 6.231, -1.888], [-1.259, 5.341, -1.888], [-2.518, 2.67, -1.888], [-6.294, 1.78, -1.888], [-5.036, 6.231, -1.888], [1.259, 5.341, -1.888], [0.0, 2.67, -1.888], [-3.777, 1.78, -1.888], [-2.518, 6.231, -1.888], [-3.777, 5.341, -1.888], [-5.036, 2.67, -1.888], [0.0, 3.561, -0.629], [-1.259, 0.89, -0.629], [-2.518, 0.0, -0.629], [-1.259, 4.451, -0.629], [-5.036, 3.561, -0.629], [-6.294, 0.89, -0.629], [0.0, 0.0, -0.629], [1.259, 4.451, -0.629], [-2.518, 3.561, -0.629], [-3.777, 0.89, -0.629], [-5.036, 0.0, -0.629], [-3.777, 4.451, -0.629], [1.259, 5.341, 0.629], [0.0, 2.67, 0.629], [-1.259, 1.78, 0.629], [0.0, 6.231, 0.629], [-3.777, 5.341, 0.629], [-5.036, 2.67, 0.629], [-6.294, 1.78, 0.629], [-5.036, 6.231, 0.629], [-1.259, 5.341, 0.629], [-2.518, 2.67, 0.629], [-3.777, 1.78, 0.629], [-2.518, 6.231, 0.629], [-7.553, 0.0, 1.888], [1.259, 4.451, 1.888], [0.0, 3.561, 1.888], [-1.259, 0.89, 1.888], [-5.036, 0.0, 1.888], [-3.777, 4.451, 1.888], [-5.036, 3.561, 1.888], [-6.294, 0.89, 1.888], [-2.518, 0.0, 1.888], [-1.259, 4.451, 1.888], [-2.518, 3.561, 1.888], [-3.777, 0.89, 1.888], [-6.294, 1.78, 3.147], [-5.036, 6.231, 3.147], [1.259, 5.341, 3.147], [0.0, 2.67, 3.147], [-3.777, 1.78, 3.147], [-2.518, 6.231, 3.147], [-3.777, 5.341, 3.147], [-5.036, 2.67, 3.147], [-1.259, 1.78, 3.147], [0.0, 6.231, 3.147], [-1.259, 5.341, 3.147], [-2.518, 2.67, 3.147], [-5.03, 3.561, 4.397], [-5.031, 0.008, 4.411], [-6.291, 0.891, 4.395], [-1.261, 0.883, 4.401], [-0.004, 7.118, 4.399], [-3.771, 4.458, 4.4], [-2.514, 3.562, 4.407], [1.261, 4.449, 4.419], [-0.001, 3.566, 4.416], [2.52, 7.127, 4.411], [-3.774, 0.892, 4.414], [-1.26, 4.455, 4.408], [-5.035, 2.637, 5.645], [-6.296, 1.795, 5.643], [-1.251, 1.768, 5.666], [-0.007, 2.651, 5.669], [-3.768, 1.782, 5.679], [-2.51, 2.653, 5.68], [-2.513, 6.255, 5.689], [0.001, 6.225, 5.661], [-3.766, 5.372, 5.673], [-1.271, 5.349, 5.67], [1.256, 5.366, 5.714], [-5.025, 6.224, 5.698], [-5.053, 3.589, 6.784], [-3.798, 4.4, 6.798], [0.061, 0.058, 6.904], [-1.241, 0.829, 6.898], [-6.291, 0.931, 6.867], [-2.492, 0.008, 6.878], [1.242, 4.357, 6.857], [-3.716, 0.891, 6.966], [-5.046, 0.07, 6.959], [-2.551, 3.577, 6.911], [-0.027, 3.591, 6.924], [-1.291, 4.462, 6.93], [-0.079, 1.641, 8.379], [-1.127, 6.234, 8.328], [-4.44, 3.991, 8.589], [-2.958, 2.098, 8.648], [-3.833, 6.533, 8.896], [0.495, 4.26, 9.008], [1.05, 6.955, 9.788], [-5.618, 2.094, 10.033], [-2.288, 4.497, 10.007], [-4.098, 0.002, 10.624], [-0.781, 2.385, 10.668], [-5.063, 4.882, 10.82], [-6.938, 0.331, 11.593], [-3.515, 2.686, 11.564], [-0.103, 5.114, 11.542], [-6.315, 3.089, 12.511], [-2.975, 5.477, 12.473], [-2.063, 0.653, 12.386], [-1.428, 3.296, 13.208], [1.949, 5.634, 13.364], [-4.762, 0.91, 13.209], [0.1, 1.111, 14.032], [-4.039, 3.451, 14.014], [-0.714, 5.855, 13.975], [-3.459, 6.186, 14.91], [-2.584, 1.431, 14.871], [0.685, 3.813, 14.953], [-5.402, 1.792, 15.803], [-1.99, 4.132, 15.79], [1.336, 6.513, 15.849], [-0.462, 1.949, 16.614], [-4.682, 4.337, 16.6], [-1.322, 6.731, 16.462], [-3.951, 6.891, 17.346], [-3.133, 2.159, 17.318], [0.174, 4.591, 17.437], [-2.517, 4.906, 18.23], [0.735, 7.253, 18.281], [-5.923, 2.558, 18.252]]}}], "notes_on_the_results": {"notes": ["the search could add or remove atoms at the chemical potentials given, as if from a reservoir, and the interface energy includes what that gained; had the two crystals been their only source, with pure elements left over, the same cells would give 4.45 J/m², or less if those elements reacted in turn"]}, "run_times": ["structure search with the learned potential PET-MAD, 5 runs (195 to 231 atoms): 1,329 to 1,638 s each on 16 vCPUs (AMD EPYC).", "r²SCAN relaxation in our DFT code, 4 runs (195 to 231 atoms): 568 to 911 s each on 16 vCPUs (AMD EPYC, Intel Xeon).", "r²SCAN single point in our DFT code (203 atoms): 912 s on 16 vCPUs (AMD EPYC).", "r²SCAN single point in our DFT code, 3 runs (195 to 231 atoms): 147 to 200 s each on 16 vCPUs (AMD EPYC)."]}